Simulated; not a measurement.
{"formula": "Ag2CdSiTe4", "space_group": "I-42m", "property": "point defect", "of": {"defect": "P on Si's site"}, "method": {"name": "r²SCAN+rVV10 supercell at one k-point, searched from several starting structures in PBEsol, corrected for its size, and set against HSE06's band edges", "program": "VASP 6.6.1, with our DFT code for the band edges and the permittivity, and pydefect 0.10.1 for the correction", "known_error": "Twenty donors' levels were 0.15 eV from measured ones on average, but the seven deeper than 0.1 eV were 0.4 off and the worst 1.4; formation energies were 0.5 eV off for Schottky and Frenkel pairs, nearly all in halides, and a like calculation of neutral oxygen vacancies was 0.8 eV off."}, "notes": ["Charges from +1 to −1 were calculated, in a supercell of 48 atoms whose images lie 11.7 Å apart. There, at one mean-value k-point, away from Γ, VASP relaxed nine defect structures with PBEsol, and then, with r²SCAN+rVV10, the best at each charge that the defect held. A relaxation stops, often at its first step in the second functional, once it is predicted to gain under 4 meV more in the first or 8 meV in the second, and that gain is counted. One that runs out of steps may have up to 50 meV left. The size correction (after Kumagai and Oba) uses a static permittivity of 11.0 to 12.1 by axis.", "The remaining notes are on the crystal's structure and ground state.", "r²SCAN+rVV10 puts Cu's and Ag's filled d levels too high, so such a compound's gap is typically 0.6 to 1.1 eV too narrow, and can close.", "With spin–orbit coupling a gap in r²SCAN+rVV10 is usually too narrow, so it needn't be nearer the real one than the gap without."], "caution": "Some of these results are doubtful; see the notes after them.", "structure": {"cell": {"a": 6.269, "c": 12.613}, "sites": [["Ag", "4d", 0, 0.5, 0.25], ["Cd", "2a", 0, 0, 0], ["Si", "2b", 0, 0, 0.5], ["Te", "8i", 0.2276, 0.2276, 0.3785]], "relaxed_in": "r²SCAN+rVV10", "starting_structure": "a calculated one, made by putting other elements into a structure from the Materials Project or the Crystallography Open Database and relaxing it with the learned potential PET-OMat"}, "values": {"host_band_gap_eV": 1.11, "stable_charges": [1, 0, -1], "transition_levels": [{"charges": "+1/0", "above_valence_band_eV": 0.53, "below_conduction_band_eV": 0.58}, {"charges": "0/-1", "above_valence_band_eV": 0.93, "below_conduction_band_eV": 0.18}], "formation_energy_with_fermi_level_at_valence_band_top_eV": {"+1": 0.8, "0": 1.33, "-1": 2.26}, "formation_energy_with_fermi_level_in_mid_gap_eV": 1.33, "growth_for_these_energies": {"favours_the_defect": "most", "chemical_potentials_from_elements_at_0_K_eV": {"P": -0.14, "Si": -0.25}, "in_equilibrium_with": ["the phases into which the crystal would decompose, in its place", "elemental Te", "solid CdTe from the Materials Project", "solid Ag₈SiTe₆ from Alexandria", "solid SiP₂ from the Materials Project"]}, "unpaired_electrons": {"+1": 0, "0": 1, "-1": 0}, "capture_of_a_carrier": {"charge_before": 1, "captures": "electron", "zero_phonon_line_eV": 0.58, "relaxation_energy_eV": 0.17, "mean_phonon_energy_meV": 17, "huang_rhys_factor": 9.9, "classical_barrier_to_nonradiative_capture_eV": 0.24, "emission_peak_if_radiative_eV": 0.41, "emission_width_at_300_K_eV": 0.23}}, "ground_state": {"method": "r²SCAN+rVV10", "program": "our DFT code", "energy_above_hull_meV_per_atom": 13, "magnetic_order": "none"}, "notes_on_the_results": {"notes": ["Aligned by the mean electrostatic potential, HSE06's valence-band top lies 0.29 eV below r²SCAN+rVV10's, and its conduction-band bottom 0.19 eV above r²SCAN+rVV10's, whose gap is 0.64 eV with the supercell's settings. These values leave out spin–orbit coupling, which narrows the ground state's gap by 0.19 eV. Unless it is said below, a deep level stays put while those edges move, so its depth changes by that edge's shift.", "At a charge of +1, it has 4 Te at 2.52 Å, where Si had 4 Te at 2.53 Å. At a charge of 0, with one unpaired electron and 74% of the atoms' spin on four Te and one P, it has 4 Te at 2.59 Å, where Si had 4 Te at 2.53 Å. At a charge of −1, it has 4 Te at 2.64 to 2.67 Å, where Si had 4 Te at 2.53 Å.", "These energies put the crystal 13 meV per atom above its competing phases of other formulas, which is within the functional's error, so it is taken as level with them, which narrows the chemical potentials' range or fixes them.", "At a charge of +1 the defect can capture an electron from the conduction-band bottom, which frees 0.58 eV. The atoms then move, by 2.3 amu^½ Å in mass-weighted distance, and give 0.17 eV to phonons, so the emission peaks at 0.41 eV. Of that relaxation, 0.04 eV is the correction for the cell's size, mostly for the ions' polarisation beyond it. The motion and its forces are only those within the cell. By the forces that set off that motion, the phonons' mean energy is 17 meV, and so the Huang–Rhys factor is 9.9. That makes the band 0.13 eV wide at half its height in the cold, and 0.23 eV at 300 K. The two states' parabolas cross 0.24 eV up, which is the classical barrier to capture without light. Any error in HSE06's gap passes into these energies. Stiff modes rule the phonons' mean energy, so the Huang–Rhys factor is a lower bound. In our tests in GaN, this method's emission peaks were 0.15 to 0.9 eV too low.", "Not every starting structure settled in the search for a distortion that traps an electron at a charge of +1, so a lower state at a charge of 0 may have been missed.", "The level (0/−1) lies inside r²SCAN's own conduction band, and would leave the gap if it moved with that edge to HSE06's. Only the nearest neighbours are listed, so longer bonds may be left out."]}, "run_times": {"this_property": ["Our DFT code, r²SCAN single point, 2 runs (8 atoms): 8 s (36 k-points) and 8 s (147 k-points) on 4 vCPUs (AMD EPYC).", "Our DFT code, r²SCAN single point with band energies, 5 runs (8 atoms): from 7 s (5×5×5 k-mesh, bands at 11 k-points) to 16 s (5×5×5 k-mesh, bands at 61 k-points) on 4 vCPUs, summing to 55 s.", "Our DFT code, HSE06 single point with band energies (8 atoms, 75 k-points, bands at 2 k-points): 79 s on 16 vCPUs (AMD EPYC).", "Our DFT code, HSE06 single point (8 atoms, 75 k-points): 25 s on 16 vCPUs (Intel Xeon 6975P-C).", "Our DFT code, r²SCAN DFPT Γ-point phonons, permittivity and Born charges with their ground state (8 atoms, 147 k-points, further k-points of its own for the field's response): 4.5 min on 4 vCPUs (Intel Xeon 6975P-C).", "pydefect, finite-size charge corrections, 11 runs: 2 to 3 s each on 4 vCPUs (AMD EPYC), summing to 31 s.", "Its runs, timed or not, include those on the perfect crystal, and any on an element, but not those behind its hull of competing phases."]}}